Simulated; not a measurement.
{"formula": "ScRhGe", "space_group": "P-62m", "property": "surface energy and work function", "of": {"face": "(1 0 -1 0)", "termination": "Sc, with Ge at 0.50 Å beneath it as cut"}, "method": {"name": "r²SCAN on a slab", "program": "dft", "known_error": "In our r²SCAN tests, work functions were 0.2 eV too low on average and up to 0.7 (37 faces of 16 crystals), and five elements' mean surface energies within 21% of measurement; compounds' are untested."}, "notes": ["The surface stress is rough: in our test on one face of a metal, it went from 0.8 to 1.9 N/m with the mesh and the thickness.", "The cut breaks 15.6 Sc–Ge (2.77 Å), 15.6 Sc–Rh (2.95 Å), 15.6 Sc–Sc (3.46 Å) and 7.8 Rh–Ge (2.57 Å) bonds per nm², for the two new faces together.", "The slab is bare and stoichiometric. A learned potential (PET-OMat) chose its cut and starting positions, from which r²SCAN relaxed it. A reconstruction may have been missed, and no other thickness was tried."], "structure": {"cell": {"a": 6.664, "c": 3.837}, "sites": [["Sc", "3f", 0.4194, 0, 0], ["Rh", "3g", 0.7563, 0, 0.5], ["Ge", "1a", 0, 0, 0], ["Ge", "2d", "1/3", "2/3", 0.5]], "relaxed_in": "r²SCAN", "starting_structure": "a calculated one from the Materials Project", "slab": {"atoms": 27, "thickness_A": 17.3, "surface_cell": {"a": 3.84, "b": 6.66, "gamma": 90.0}}}, "values": {"surface_energy_J_per_m2": 2.11, "work_function_eV": 3.78, "tensile_surface_stress_averaged_over_directions_N_per_m": 3.0, "outer_atoms_move_out_from_slab_middle_A": {"Sc": -0.17}}, "ground_state": {"method": "r²SCAN", "program": "dft", "energy_above_hull_meV_per_atom": 0, "magnetic_order": "none"}, "run_times": {"this_property": ["The learned potential PET-OMat, first guess at the structure, which DFT may not use (9 atoms): 7 s on 4 vCPUs (AMD EPYC).", "The learned potential PET-OMat, screening and relaxations of candidate slabs, 3 runs (at most 112 atoms): from 33 s (1 face) to 6.0 min (11 faces) on 16 vCPUs (AMD EPYC), summing to 7.8 min.", "r²SCAN relaxation in a fixed cell, 3 runs (cell with vacuum, 6 steps): from 31 s (27 atoms, 36 k-points) to 2.2 min (45 atoms, 25 k-points) on 16 vCPUs (AMD EPYC), summing to 3.5 min.", "r²SCAN single point, 3 runs (cell with vacuum): from 19 s (27 atoms, 81 k-points) to 85 s (45 atoms, 64 k-points) on 16 vCPUs (AMD EPYC), summing to 2.5 min.", "r²SCAN single point, 3 runs (9 atoms): from 32 s (1,377 k-points) to 1.9 min (1,664 k-points) on 4 vCPUs (AMD EPYC), summing to 4.3 min.", "Together these used 4.0 vCPU-hours.", "These runs were for 3 cuts of its faces together."]}}